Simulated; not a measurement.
{"formula": "YInS3", "space_group": "P2_1/m", "property": "spin–orbit splittings at the band edges", "method": {"name": "r²SCAN with spin–orbit coupling", "program": "dft", "known_error": "In our tests on 11 semiconductors with no atom heavier than tellurium, r²SCAN's split-off energies were typically 5% under the measured ones (in Carrier and Wei, arXiv:cond-mat/0403409), while its gaps are usually too narrow, and its spin splittings have had only one test against measurement (Sakano et al., arXiv:1205.3005)."}, "notes": ["The bands, and so the gap, were made self-consistent with spin–orbit coupling, with no atom moved.", "The crystal has an inversion, which with time reversal keeps every level twofold, so no band's spins are split.", "Coordinates of k are in the reciprocal axes of the conventional cell.", "The remaining notes are on the crystal's structure and ground state.", "The gap in r²SCAN+rVV10 is typically 20 to 30% too narrow, by our tests."], "structure": {"cell": {"a": 6.703, "b": 4.049, "c": 10.337, "beta": 103.45}, "sites": [["Y", "2e", 0.0178, 0.25, 0.334], ["In", "2e", 0.479, 0.25, 0.8231], ["S", "2e", 0.2149, 0.25, 0.5923], ["S", "2e", 0.6863, 0.25, 0.107], ["S", "2e", 0.8098, 0.25, 0.7706]], "relaxed_in": "r²SCAN+rVV10", "starting_structure": "a calculated one from the Alexandria database"}, "values": {"r²SCAN_gap_without_the_coupling_eV": 2.39, "r²SCAN_gap_with_the_coupling_eV": 2.39, "valence_top_at": "zone-boundary point k = (0.5, 0, −0.5)", "conduction_bottom_at": "Γ", "valence_spin_splitting_meV": 0, "valence_spin_splitting_coefficient_α_eV_Å": 0, "conduction_spin_splitting_meV": 0, "conduction_spin_splitting_coefficient_α_eV_Å": 0}, "ground_state": {"method": "r²SCAN+rVV10", "program": "dft", "energy_above_hull_meV_per_atom": 81, "magnetic_order": "none"}, "notes_on_the_results": {"notes": ["Without the coupling, neither edge is a threefold level that lies clear of the other bands, so no split-off energy is given."]}, "run_times": {"this_property": ["r²SCAN single point, 2 runs (10 atoms): 6 s (36 k-points) and 11 s (144 k-points) on 4 vCPUs (AMD EPYC).", "r²SCAN single point with band energies (10 atoms, 36 k-points, bands at 83 k-points): 6 s on 16 vCPUs (AMD EPYC).", "r²SCAN single point with band energies (10 atoms, 36 k-points, bands at 10 k-points): 8 s on 4 vCPUs (AMD EPYC).", "r²SCAN+SOC single point with band energies (10 atoms, 36 k-points, with a search for the band edges over many further k-points): 13 s on 16 vCPUs (AMD EPYC).", "Together these used 6.7 vCPU-minutes."]}}